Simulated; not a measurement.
{"formula": "Hg2(H4TeO6)(H6TeO6)·2H2O", "space_group": "P-1", "property": "Seebeck coefficient against doping and temperature", "of": {"carriers": "electrons"}, "method": {"name": "Boltzmann equation at a constant relaxation time, on r²SCAN's bands with spin–orbit coupling and without rVV10", "program": "The DFT code and BoltzTraP2 26.3.1", "known_error": "In our only tests with gaps over 1 eV in r²SCAN, on three oxides and TiCoSb, whose gaps reach 2.2 eV, it fell short of all 14 measured coefficients, typically by a third. Our checks add no k-points between the lines that a note describes, so a value can occasionally be off by several times what they show, above all where many bands cross near an edge, as in a supercell."}, "notes": ["Each mass is that of one parabolic band with as many electrons and the same conductivity or Seebeck coefficient.", "The values without an axis are for grains of all orientations side by side. In so low a symmetry the axes are the conductivity's principal ones, which are found anew at each doping and temperature.", "While one sign of carrier conducts, the coefficient depends on how the relaxation time changes with energy, and not on its length. The second set of values has scattering in proportion to the density of states, which in doped crystals missed measurements by more, nearly always falling short, and sometimes had the wrong sign.", "The highest power factor is sought among the dopings of 10¹⁷ to 10²¹ per cm³ that give the coefficient the carriers' own sign, and leave the Fermi level within 0.5 eV of the gap.", "Doping only moves the Fermi level in the static crystal's bands, which is crude at 10²¹ per cm³. Phonon drag and polarons are left out, and whether the crystal can be so doped or so heated isn't calculated.", "The remaining notes are on the crystal's structure and ground state.", "The gap in r²SCAN+rVV10 is typically 20 to 30% too narrow, by our tests."], "structure": {"cell": {"a": 6.001, "b": 6.562, "c": 8.736, "alpha": 91.34, "beta": 106.55, "gamma": 95.31}, "sites": [["Hg", "2i", 0.321, 0.0544, 0.4014], ["H", "2i", 0.0783, 0.2606, 0.718], ["H", "2i", 0.1271, 0.7266, 0.7438], ["H", "2i", 0.1916, 0.3565, 1.014], ["H", "2i", 0.283, 0.4984, 0.3356], ["H", "2i", 0.3809, 0.6656, 0.1348], ["H", "2i", 0.4356, 1.0357, 0.0885], ["H", "2i", 0.4683, 0.5151, 0.7938], ["Te", "1a", 0, 0, 0], ["Te", "1g", 0, 0.5, 0.5], ["O", "2i", 0.026, 0.24, 0.6004], ["O", "2i", 0.038, 0.1241, 0.2017], ["O", "2i", 0.1103, 0.2556, 0.9248], ["O", "2i", 0.2133, 0.6352, 0.6926], ["O", "2i", 0.2672, 0.442, 0.4368], ["O", "2i", 0.3217, 0.9162, 0.0695], ["O", "2i", 0.3721, 0.5237, 0.1662]], "relaxed_in": "r²SCAN+rVV10", "starting_structure": "a calculated one from the Materials Project"}, "values": {"net_doping_per_cm3": [1e+18, 1e+19, 1e+20, 1e+21], "seebeck_coefficient_microvolt_per_K": {"300 K": [-594, -396, -206, -50], "600 K": [-669, -471, -274, -90], "900 K": [-705, -507, -309, -114]}, "seebeck_coefficient_with_scattering_by_density_of_states_microvolt_per_K": {"300 K": [-542, -346, -169, -36], "600 K": [-637, -440, -246, -72], "900 K": [-681, -483, -286, -100]}, "seebeck_coefficient_by_axis_microvolt_per_K": {"best conducting": {"300 K": [-592, -395, -205, -51], "600 K": [-669, -471, -274, -91], "900 K": [-706, -508, -310, -116]}, "second": {"300 K": [-593, -396, -207, -45], "600 K": [-666, -468, -271, -82], "900 K": [-700, -501, -303, -106]}, "third": {"300 K": [-616, -418, -220, -57], "600 K": [-680, -482, -284, -99], "900 K": [-716, -517, -319, -124]}}, "conductivity_over_relaxation_time_1e18_per_ohm_m_s": {"300 K": [0.025, 0.25, 2.5, 22], "600 K": [0.023, 0.23, 2.3, 20], "900 K": [0.021, 0.21, 2.1, 19]}, "conductivity_over_relaxation_time_by_axis_1e18_per_ohm_m_s": {"best conducting": {"300 K": [0.054, 0.54, 5.2, 45], "600 K": [0.049, 0.49, 4.8, 43], "900 K": [0.045, 0.45, 4.4, 40]}, "second": {"300 K": [0.018, 0.18, 1.8, 15], "600 K": [0.017, 0.17, 1.6, 14], "900 K": [0.015, 0.15, 1.5, 13]}, "third": {"300 K": [0.0042, 0.042, 0.42, 4.0], "600 K": [0.0043, 0.043, 0.42, 3.9], "900 K": [0.0041, 0.041, 0.41, 3.8]}}, "fermi_level_above_the_conduction_band_bottom_eV": {"300 K": [-0.11, -0.05, 0.02, 0.16], "600 K": [-0.28, -0.16, -0.04, 0.15], "900 K": [-0.47, -0.29, -0.1, 0.14]}, "conductivity_mass_in_electron_masses": {"300 K": [1.1, 1.1, 1.1, 1.3], "600 K": [1.2, 1.2, 1.2, 1.4], "900 K": [1.3, 1.3, 1.3, 1.5]}, "seebeck_mass_in_electron_masses": {"300 K": [2.2, 2.2, 2.2, 1.7], "600 K": [2.0, 1.9, 1.9, 1.6], "900 K": [1.7, 1.7, 1.7, 1.4]}, "highest_power_factor_over_relaxation_time_1e10_W_per_m_K2_s": {"300 K": 11, "600 K": 23, "900 K": 30}, "doping_at_that_power_factor_per_cm3": {"300 K": 2e+20, "600 K": 4e+20, "900 K": 5e+20}, "seebeck_coefficient_at_that_power_factor_microvolt_per_K": {"300 K": -153, "600 K": -169, "900 K": -178}, "gap_of_these_bands_eV": 3.5}, "ground_state": {"method": "r²SCAN+rVV10", "program": "dft", "energy_above_hull_meV_per_atom": 19, "magnetic_order": "none"}, "notes_on_the_results": {"notes": ["The bands have a gap of 3.50 eV, against a gap of 3.50 eV without spin–orbit coupling.", "Within 0.3 eV of their bottom, the conduction bands have minima at the zone-boundary point k = (0, 0, 0.5) (one valley). Here k is in the reciprocal axes of the conventional cell. Valleys with a barrier of under 15 meV between them count as one. Where two bands cross, the interpolation can make the crossing look like a valley.", "The sums count the calculated bands' states within 1.2 eV of the band edges, with BoltzTraP2's limit on the Fermi function's argument (fd._FD_XMAX) set to 60. For the second set, our script finds the mean squared velocity at each energy in bins of 0.005 meV, on up to eight randomly shifted k-meshes.", "BoltzTraP2 interpolated the bands from 2,276 k-points that symmetry leaves distinct, and misses further points near the edges by about 1 meV. The crystal's lattice planes lie up to 8.4 Å apart, so each k-point near a band edge was put on a line of 16 across the zone, at right angles to those planes. As a check, the sums were repeated with lines of half as many, and with a Fourier series that is smoother from one line to the next, each time with other random shifts. That changes the given tables of Seebeck coefficients and conductivities by 1% or less, with a coefficient's size taken as at least 86 μV/K and at most 500."]}, "run_times": {"this_property": ["r²SCAN single point, 2 runs (32 atoms): 8 s (32 k-points) and 13 s (120 k-points) on 16 vCPUs (AMD EPYC).", "r²SCAN single point with band energies, 2 runs (32 atoms, 32 k-points): 8 s (bands at 30 k-points) and 18 s (bands at 144 k-points) on 16 vCPUs (AMD EPYC).", "r²SCAN+SOC single point with band energies, 4 runs (32 atoms, 32 k-points): from 57 s (bands at 62 k-points) to 90 s (bands at 117 k-points) on 16 vCPUs (Intel Xeon), summing to 4.8 min.", "r²SCAN+SOC single point with band energies, 9 runs (32 atoms, 32 k-points): from 1.8 min (bands at 219 k-points) to 6.1 min (bands at 218 k-points) on 16 vCPUs (Intel Xeon), summing to 34 min.", "BoltzTraP2, band interpolation and Boltzmann transport, 3 runs (32 atoms, 9 bands): from 49 s (1,140 irreducible k-points) to 73 s (2,276 irreducible k-points) on 4 vCPUs (AMD EPYC), summing to 3.2 min.", "BoltzTraP2, band interpolation and search for valleys (32 atoms, 9 bands, 316 irreducible k-points): 6 s on 4 vCPUs (Intel Xeon).", "Together these used 11 vCPU-hours."]}}